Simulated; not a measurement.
{"material": "amorphous Zr₆₇Y₂₆Si₇ oxynitride with 36% N", "nominal_atomic_percent": {"N": 22.07, "O": 39.24, "Si": 2.71, "Y": 10.06, "Zr": 25.92}, "how_its_cells_were_made": "The learned potential PET-MAD-S 1.6 cooled 6 melts of about 100 atoms (starting temperature 3900 to 4400 K) at 87 to 290 K/ps, with its pressure corrected to DFT's, to 45% of their starting temperature, and then to 300 K in a few ps. VASP, in r²SCAN+rVV10 without spin, then relaxed each glass's atoms and volume at 0 K. Springs kept the hot anions from pairing. So fast a quench leaves more disorder than a real glass has, and the composition may really crystallise or unmix.", "cell": "Number 4 of 6. One cell's values scatter about the glass's.", "atoms_in_the_cell": {"N": 22, "O": 38, "Si": 3, "Y": 10, "Zr": 25}, "structure": {"method": "A learned potential's quench, last relaxed in r²SCAN+rVV10 by our DFT code.", "cubic_cell_side_angstrom": 10.86, "positions_angstrom": {"N": [[1.3, 8.47, 8.51], [2.62, 9.65, 6.25], [7.54, 10.39, 10.43], [6.73, 5.99, 0.23], [5.77, 9.34, 5.04], [8.09, 0.63, 7.12], [8.08, 4.95, 4.64], [4.58, 0.33, 0.92], [9.69, 4.17, 10.23], [6.2, 5.58, 8.23], [6.12, 3.35, 6.21], [8.53, 3.34, 7.6], [3.89, 7.48, 7.55], [0.44, 9.36, 3.88], [10.44, 7.66, 5.94], [5.15, 8.35, 10.46], [8.69, 9.7, 4.58], [5.62, 1.38, 3.9], [1.79, 5.56, 7.43], [7.49, 3.23, 1.77], [0.33, 3.68, 5.26], [2.13, 6.77, 4.6]], "O": [[9.89, 1.59, 1.54], [9.11, 8.51, 8.37], [3.52, 4.17, 5.63], [7.73, 0.02, 2.23], [3.83, 6.03, 10.67], [6.36, 8.18, 2.45], [10.73, 10.42, 9.5], [2.08, 8.88, 0.36], [1.24, 6.57, 10.18], [1.9, 1.63, 1.57], [0.67, 3.11, 8.31], [10.46, 4.55, 2.46], [2.98, 9.93, 2.93], [5.25, 6.22, 5.23], [0.06, 1.13, 4.14], [7.82, 7.15, 6.64], [5.42, 0.69, 6.57], [10.2, 9.64, 1.32], [5.21, 1.38, 9.09], [4.05, 4.12, 8.55], [9.27, 7.4, 0.02], [9.11, 1.67, 9.7], [2.74, 1.73, 4.34], [4.38, 3.25, 0.14], [3.62, 6.8, 2.35], [7.09, 3.09, 9.75], [5.16, 4.1, 3.34], [0.92, 6.86, 1.84], [1.6, 3.98, 10.6], [2.61, 4.25, 2.58], [9.22, 7.43, 3.5], [0.58, 0.51, 6.63], [8.36, 1.72, 4.45], [3.63, 9.9, 8.86], [9.65, 5.97, 7.94], [6.27, 9.38, 8.17], [2.08, 0.93, 9.88], [3.06, 1.95, 7.26]], "Si": [[9.36, 7.39, 7.19], [8.69, 3.26, 9.26], [9.94, 8.56, 4.55]], "Y": [[0.31, 2.15, 10.58], [7.03, 7.52, 4.54], [7.02, 7.47, 9.07], [4.16, 2.51, 2.16], [8.18, 8.82, 1.26], [10.31, 5.55, 4.38], [5.26, 10.2, 2.94], [8.81, 5.13, 1.13], [0.84, 2.9, 3.13], [9.84, 2.0, 6.1]], "Zr": [[4.44, 5.55, 7.09], [4.47, 2.15, 5.5], [5.48, 10.33, 9.97], [7.07, 3.27, 3.79], [5.27, 7.06, 1.08], [1.92, 8.05, 3.03], [2.15, 5.5, 0.95], [0.42, 5.09, 9.01], [6.67, 2.05, 7.73], [3.48, 2.35, 9.29], [7.97, 1.54, 0.83], [2.65, 10.76, 0.94], [1.68, 10.47, 8.14], [3.15, 7.84, 9.48], [1.76, 3.64, 6.65], [7.18, 0.14, 5.24], [1.68, 10.86, 4.87], [1.79, 7.54, 6.57], [8.78, 10.51, 8.8], [4.69, 9.4, 6.79], [9.75, 0.01, 3.0], [5.61, 4.6, 10.03], [3.75, 5.48, 4.0], [7.57, 4.89, 6.64], [0.14, 8.46, 10.47]]}}, "density": {"method": "The volume that VASP's r²SCAN+rVV10 gave after the learned potential's quench.", "known_error": "It was 4% from the measured density (root mean square) in 45 oxide glasses and dense films.", "g_per_cm3": 5.41}, "thermal_conductivity": {"method": "Calculated by the harmonic theory of Allen and Feldman, in r²SCAN+rVV10 without spin, by our plane-wave PAW DFT code. That relaxed the cell's atoms again at its volume, to 0.003 eV/Å, and found its force constants by perturbation theory, at 500 eV and Γ. They were interpolated to 4×4×4 wavevectors, with the long-ranged forces of the Born charges. A mode's diffusivity sums its couplings to the others by the heat flux, and we gave that sum's delta function a Gaussian's standard deviation of 1.2 meV, which is four spacings of the lower half of the modes. The modes have Bose–Einstein statistics, and the structure is frozen at every temperature. Anharmonicity, the long free paths of sound waves, any electrons' heat and a film's interfaces are left out.", "known_error": "It usually reads low, and it failed its check on films. For about 55 bulk oxide glasses at room temperature, it gave a median 0.8 of the measured value, and 0.65 to 1.1 for eight in ten. About a quarter of those were measured as diffusivities, which we multiplied by our own heat capacities. For 19 oxide and nitride films the median was 0.8 too, but that range was 0.5 to 1.6, and it predicted the changes between one laboratory's films no better than assuming none. In–Zn and In–Ga–Zn oxides read 0.45 to 0.75, and no oxide of Hf or Zr could be checked. Other temperatures are nearly unchecked, and the cold values can be much lower still, as Si₃N₄'s was at 100 K.", "at_300_k_w_per_m_k": 0.938, "along_x_y_and_z_at_300_k_w_per_m_k": [0.896, 0.941, 0.977], "by_temperature_w_per_m_k": {"100 K": 0.472, "150 K": 0.658, "200 K": 0.787, "250 K": 0.876, "300 K": 0.938, "400 K": 1.01, "500 K": 1.05, "600 K": 1.08}}, "dielectric_response": {"method": "Perturbation theory in r²SCAN+rVV10 by our DFT code, on a shifted 2×2×2 mesh, with the ions' part from the harmonic modes at Γ. One soft mode can dominate that part in a cell.", "known_error": "These weren't themselves checked against measurements. In 356 oxide cells both constants were a median 2% above those of a method in VASP, whose static constant erred by about 25% against measured oxides. That one was 1.6 to 1.8 times too high for five of nine films with much La or Zr, and only 0.4 to 0.6 of the four highest measured constants, those of Nb₂O₅, SrTa₂O₆, LaLuO₃ and a bismuth borate.", "electronic_dielectric_constant": 5.53, "static_dielectric_constant": 26.6, "mean_born_charges_e": {"N": -3.24, "O": -2.65, "Si": 3.35, "Y": 3.99, "Zr": 4.89}}, "notes_on_the_results": {"remarks": ["2 of the 6 melts showed Bragg peaks at first, and ended amorphous only when cooled again, faster."]}, "run_times": ["r²SCAN+rVV10 relaxation, perturbation theory with a field and Allen–Feldman sums in our DFT code (98 atoms): 526 s on 16 vCPUs (AMD EPYC)."]}